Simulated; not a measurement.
{"formula": "Y2PtAu", "space_group": "Amm2", "property": "optical response and colour of a metal", "method": {"name": "r²SCAN", "program": "dft", "known_error": "In our tests on 21 metals, its reflectance near 633 nm missed the measured one by 4 percentage points in the median, but by 19 to 28 in copper, TiN and AuAl₂, and in an earlier test by 38 in VN."}, "notes": ["The spectrum is that of independent particles, without local fields or spin–orbit coupling. The free electrons' damping isn't calculated, but taken as 0.1 eV. The transitions between bands are smeared by 0.1 eV, and their lifetimes, which would smooth peaks and dips, are left out.", "A reflectance is a flat surface's at normal incidence, and the colour is that of its mirror reflection in daylight. They and ε are means over polarisations. The film is free-standing and has that mean ε, and the sunlight is AM1.5G. The sphere is far smaller than the wavelength, and a value for a range is a mean over photon energy.", "r²SCAN puts the filled d bands of Au too high, so any transitions from them begin too low, in a true metal by some tenths of an eV.", "The lowest plasmon is taken as the first energy at which ε₁ rises through zero with an ε₂ under 2, or under 5 if that zero is sharp. The strongest peak of energy loss can lie far higher. Over 8 eV ε₁ often grazes zero, so the plasmon can be many eV wide, and another zero could have counted. Its energy hasn't been tested against measurement."], "caution": "The crystal's structure or ground state is in some doubt; see the notes after the results.", "structure": {"cell": {"a": 4.563, "b": 3.78, "c": 10.643}, "sites": [["Y", "2a", 0, 0, 0], ["Y", "2b", 0.5, 0, 0.2758], ["Pt", "2a", 0, 0, 0.7264], ["Au", "2b", 0.5, 0, 0.5524]], "relaxed_in": "r²SCAN", "starting_structure": "a calculated one from the Alexandria database"}, "values": {"unscreened_plasma_energy_of_free_electrons_eV": 4.3, "least_unscreened_plasma_energy_over_polarisations_eV": 3.43, "polarisation_of_plasmon_and_onset": "along a", "lowest_plasmon_eV": 12.17, "interband_onset_eV": null, "reflectance_percent": {"450 nm": 43, "550 nm": 43, "633 nm": 56, "650 nm": 58}, "permittivity_at_633_nm": {"ε1": -5.8, "ε2": 10}, "interband_ε2": {"0.5 eV": 54, "0.75 eV": 58, "1 eV": 37, "1.25 eV": 28, "1.5 eV": 15, "2 eV": 9.8, "3 eV": 8.8, "5 eV": 7.2}, "plasmonic_quality_−ε1/ε2_at_633_nm": 0.55, "colour_CIELAB": {"L*": 73, "a*": 9, "b*": 3, "C*": 9}, "sunlight_absorbed_by_an_opaque_piece_percent": 40, "daylight_through_a_10_nm_film_percent": 42, "width_of_hyperbolic_range_eV": 0.0, "absorption_of_a_small_sphere_in_water_um2_per_um3": {"400 to 700 nm": 24, "700 to 1350 nm": 6.1}, "mean_interband_ε2_from_800_to_2500_nm": 38}, "ground_state": {"method": "r²SCAN", "program": "dft", "energy_above_hull_meV_per_atom": 10, "magnetic_order": "none"}, "notes_on_the_results": {"notes": ["The free electrons' plasma energy is 4.30 eV (4.8 along a, 4.5 along b and 3.4 along c). The plasmon is given for light polarised along a, where the crystal conducts best. That polarisation's ε₁ first rises through zero at 2.18 eV, but with an ε₂ of 6.3 that is too damped to count as a plasmon. The lowest zero that is sharp, or has little loss, is the plasmon at 12.17 eV.", "For light polarised along a, the ε₂ of the transitions between bands is already over 1 at 0.3 eV, the lowest energy that is looked at, so no onset is given. A clear window, in which it stays under 1 just above the plasmon, is looked for only where the plasmon lies under 5 eV.", "At 633 nm, by axis, ε is −2.5 + 7.0i along a, −7.5 + 11i along b and −7.3 + 13i along c. Depending on the polarisation, it reflects 46% along a, 61% along b and 61% along c, a contrast of 16 points by the unrounded values.", "The absorption of a small sphere of it in water has no strong, clear peak between 0.5 and 5 eV, but rises to 64 μm² per μm³ by 5 eV. The sphere's plasmon needs ε₁ near −3.5 and a small ε₂.", "From 2.18 eV to 3.61 eV, ε₁ is negative for one polarisation and positive for another, and that is the widest of several such stretches. But to count as hyperbolic it has to be larger in size than ε₂ in both, and no such range is 0.05 eV wide. Within that stretch it comes nearest at 3.16 eV, where ε is 4.8 + 10i along a, −2.6 + 6.9i along b and −0.45 + 9.4i along c.", "The remaining notes are on the crystal's structure and ground state.", "The crystal lies 10 meV per atom above another structure of this formula, one from Alexandria in space group P2_1/m."]}, "run_times": {"this_property": ["r²SCAN single point with independent-particle optics (4 atoms, 648 k-points, 324-point k-mesh for the optics, 73 bands, k·p interpolation between the k-points): 64 s on 4 vCPUs (Intel Xeon)."]}}